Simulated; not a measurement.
{"formula": "GaAl3N4", "space_group": "Pmn2_1", "property": "point defect", "of": {"defect": "interstitial N"}, "method": {"name": "r²SCAN supercell at one k-point, searched from several starting structures in PBEsol, relaxed in VASP, given its energies by single points in our DFT code, corrected for its size, and set against HSE06's band edges", "program": "VASP 6.6.1 for the supercells' structures, with our DFT code for their energies, our DFT code for the band edges and the permittivity, and pydefect 0.10.1 for the correction", "known_error": "This sort of defect wasn't checked systematically, but donors' levels deeper than 0.1 eV were 0.4 eV from measured ones on average, and anion vacancies' 0.6 eV; formation energies were 0.5 eV off for Schottky and Frenkel pairs, nearly all in halides, and a like calculation of neutral oxygen vacancies was 0.8 eV off. All those tests but the oxygen vacancies' had VASP's energies for the supercells, and not our DFT code's. The cells weren't relaxed again in our DFT code, which would usually change the energies only slightly. A capture's relaxation and emission peak are more sensitive to that."}, "notes": ["Charges from +3 to −3 were calculated, in a supercell of 64 atoms whose images lie 9.7 Å apart. There, at one mean-value k-point, away from Γ, VASP relaxed 24 defect structures with PBEsol, and then, with r²SCAN, the best at each charge that the defect held. A relaxation stops, often at its first step in the second functional, once it is predicted to gain under 4 meV more in the first or 8 meV in the second, and that gain is counted. One that runs out of steps may have up to 50 meV left. The size correction (after Kumagai and Oba) uses a static permittivity of 8.1 to 9.4 by axis.", "N₂ is taken as no richer than at 1000 K and 1 bar, and all else is at 0 K.", "The remaining notes are on the crystal's structure and ground state.", "The gap in r²SCAN is typically 20 to 30% too narrow, by our tests."], "caution": "Some of these results are doubtful; see the notes after them.", "values": {"host_band_gap_eV": 4.96, "stable_charges": [3, 2, 1, 0, -1], "further_charges_may_be_stable": true, "transition_levels": [{"charges": "+3/+2", "above_valence_band_eV": 0.02, "below_conduction_band_eV": 4.94}, {"charges": "+2/+1", "above_valence_band_eV": 0.54, "below_conduction_band_eV": 4.43}, {"charges": "+1/0", "above_valence_band_eV": 2.26, "below_conduction_band_eV": 2.71}, {"charges": "0/-1", "above_valence_band_eV": 2.58, "below_conduction_band_eV": 2.38}], "formation_energy_with_fermi_level_at_valence_band_top_eV": {"+3": 2.95, "+2": 2.97, "+1": 3.5, "0": 5.76, "-1": 8.35, "-2": 14.11, "-3": 18.84}, "formation_energy_with_fermi_level_in_mid_gap_eV": 5.76, "growth_for_these_energies": {"favours_the_defect": "most", "chemical_potentials_from_elements_at_0_K_eV": {"N": -1.03}, "in_equilibrium_with": ["N₂ gas at 1000 K and 1 bar"]}, "opposite_growth": {"chemical_potentials_from_elements_at_0_K_eV": {"N": -1.31}, "in_equilibrium_with": ["elemental Ga", "solid AlN from the Materials Project"], "adds_to_formation_energy_eV": 0.28}, "unpaired_electrons": {"+3": 0, "+2": 1, "+1": 2, "0": 1, "-1": 0}, "capture_of_a_carrier": {"charge_before": -1, "captures": "hole", "zero_phonon_line_eV": 2.58, "relaxation_energy_eV": 1.06, "mean_phonon_energy_meV": null, "huang_rhys_factor": null, "classical_barrier_to_nonradiative_capture_eV": null, "emission_peak_if_radiative_eV": 1.52, "emission_width_at_300_K_eV": 0.7}}, "structure": {"cell": {"a": 6.248, "b": 5.41, "c": 5.039}, "sites": [["Ga", "2a", 0, 0.1661, 0], ["Al", "2a", 0, 0.8314, 0.4996], ["Al", "4b", 0.2499, 0.3339, 0.4995], ["N", "2a", 0, 0.1651, 0.3899], ["N", "2a", 0, 0.8248, 0.876], ["N", "4b", 0.2444, 0.6631, 0.3758]], "relaxed_in": "r²SCAN", "starting_structure": "a calculated one from the Alexandria database"}, "ground_state": {"method": "r²SCAN", "program": "our DFT code", "energy_above_hull_meV_per_atom": 2, "magnetic_order": "none"}, "notes_on_the_results": {"notes": ["Aligned by the mean electrostatic potential, HSE06's valence-band top lies 0.64 eV below r²SCAN's, and its conduction-band bottom 0.12 eV above r²SCAN's, whose gap is 4.20 eV with the supercell's settings. Unless it is said below, a deep level stays put while those edges move, so its depth changes by that edge's shift.", "The formation energies and levels are from single points in our DFT code with r²SCAN, at the same k-point, on the structures that VASP relaxed: the perfect cell's and the defect's at charges of +3, +2, +1, 0, −1, −2 and −3. The elements' energies are our DFT code's too, as the chemical potentials are. The structures, the spins, the orbitals that decide which states count and the relaxation that follows a capture are VASP's. So are r²SCAN's own gap and band edges above.", "At a charge of −1, it has 1 N at 1.50 Å and 1 Ga at 1.80 Å. At a charge of 0, with one unpaired electron and 56% of the atoms' spin on one N, it has 1 N at 1.39 Å. At a charge of +1, with two unpaired electrons and 79% of the atoms' spin on two N, it has 1 N at 1.30 Å. At a charge of +2, with one unpaired electron and 75% of the atoms' spin on two N, it has 1 N at 1.21 Å. At a charge of +3, it has 1 N at 1.15 Å.", "At a charge of −3 it or the atoms near it can rearrange, but the best such structure that was found misses being stable by 0.56 eV where it comes nearest: it has 4 Al at 1.94 to 2.02 Å, 2 Ga at 2.03 to 2.10 Å and 3 N at 2.32 Å.", "These energies put the crystal 2 meV per atom above its competing phases of other formulas, which is within the functional's error, so it is taken as level with them, which narrows the chemical potentials' range or fixes them. From its element at 0 K, whatever else that would form, it costs 1.03 eV less.", "At a charge of −1 the defect can capture a hole from the valence-band top, which frees 2.58 eV. The atoms then move, and give 1.06 eV to phonons, so the emission peaks at 1.52 eV. Of that relaxation, 0.23 eV is the correction for the cell's size, mostly for the ions' polarisation beyond it. The motion and its forces are only those within the cell. By the forces that set off that motion, the phonons' mean energy is 75 meV, and so the Huang–Rhys factor is 14. That makes the band 0.66 eV wide at half its height in the cold, and 0.70 eV at 300 K. The two states' parabolas cross 0.55 eV up, which is the classical barrier to capture without light. Any error in HSE06's gap passes into these energies. The atoms' path between the two charges isn't known, so the phonons' energy, the Huang–Rhys factor and the barrier can't be trusted. In our tests in GaN, this method's emission peaks were 0.15 to 0.9 eV too low.", "That near the valence-band top, and at so high a charge, (+3/+2) may not lie in the gap at all, given the error of the correction for the cell's size. The search stops at a charge of +3, though the defect has more electrons to lose. So a level may be missing, and the formation energy too high where the Fermi level is low.", "The size correction reaches 2.5 eV, so the energy at a charge of +3 and −3 is less sure. The level (+3/+2) lies inside r²SCAN's own valence band, and would leave the gap if it moved with that edge to HSE06's. The level (+2/+1) lies inside r²SCAN's own valence band, and would leave the gap if it moved with that edge to HSE06's. Each charge's spin was chosen in PBEsol, at a k-point that splits degenerate levels, so a higher one may be the true one. Only its likeliest places were calculated, so a lower one may have been missed. Only the nearest neighbours are listed, so longer bonds may be left out. HSE06 often makes so wide a gap too narrow, by a few tenths of an eV or, in the widest, by over 2 eV, so levels may lie further from one edge or both than is given, and one just inside the true gap may be missed. The edges' error also passes into the formation energies of charged states, and of those with a shallow or localised carrier."]}, "run_times": {"this_property": ["Our DFT code, r²SCAN single point, 9 runs: from 5 s (16 atoms, 54 k-points) to 36 s (65 atoms, 1 k-point, spin-polarised, charged cell) on 4 vCPUs, summing to 3.2 min.", "Our DFT code, HSE06 single point (16 atoms, 36 k-points): 19 s on 16 vCPUs (AMD EPYC).", "Our DFT code, r²SCAN single point with band energies (16 atoms, 108 k-points, bands at 4 k-points): 7 s on 4 vCPUs (AMD EPYC).", "Our DFT code, r²SCAN DFPT Γ-point phonons, permittivity and Born charges with their ground state (16 atoms, 54 k-points, further k-points of its own for the field's response): 25 s on 16 vCPUs (AMD EPYC).", "pydefect, finite-size charge corrections, 29 runs: 2 to 3 s each on 4 vCPUs (AMD EPYC), summing to 66 s.", "Its runs, timed or not, include those on the perfect crystal, and any on an element, but not those behind its hull of competing phases."]}}